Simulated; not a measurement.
{"formula": "CoPuO4", "space_group": "Cmmm", "property": "orbital make-up of the electronic states", "method": {"name": "r²SCAN+U (U = 2.3 eV on Co and 1 eV on Pu), with Löwdin's projections of the states", "program": "dft", "known_error": "We haven't tested it with a U on an f shell, and without a U another choice of orbitals often changes a share by 10 to 60% of itself, and typically moves a centre by 0.1 eV, or by 0.3 for an early metal's d and 0.7 for a metal's p."}, "notes": ["The DFT code projects the states on free atoms' orbitals, made orthogonal by Löwdin's method, and our own script averages over energy, so counts and shares are approximate.", "A shell's centre is the mean energy of the middle 80% of its filled states, over all its element's atoms, and its marks are the means around their 10% and 90% points. Its count includes its share of the bonds, so a formally empty shell has one too.", "What a shell has below the lowest energy that is counted, as in the 2s bands of N, O and F, is left out, so its count can be short.", "Energies are from the valence-band top, and states are counted down to −12 eV. A shell may have gaps between its marks, so its centre is a mean and needn't be a level. Weight in a distant band can pull a mark far out, and the centre too.", "The U lowers the filled states of the shell that it acts on and raises the empty ones, so these figures depend on its size.", "In reality the 5f states of Pu are much changed by spin–orbit coupling and by correlation, which are left out, so their figures are only a rough guide.", "The shares of the highest filled and the lowest empty state are means over any states that are degenerate with them. Those within 0.3 eV can differ, since a flatter band nearby can outweigh that state.", "The rest of the states lies in shells that aren't named, such as most elements' outer s, or in no orbital, as between the atoms. Most metals' empty p shells aren't projected on, so their neighbours' counts and shares take in part of that weight.", "The d shell of Pu is wide enough to take in part of the neighbours' states, so its weight in the filled states can be too high.", "The remaining notes are on the crystal's structure and ground state.", "In our tests on oxides, the gap in r²SCAN with a U missed measured ones by 0.5 eV on average, and was about as often too wide as too narrow.", "r²SCAN+U can choose the wrong magnetic order, or give one to a crystal that really has none."], "caution": "The crystal's structure or ground state is in some doubt; see the notes after the results.", "values": {"filled_shells": {"Co 3d": {"electrons_per_atom": 7.1, "centre_eV": -2.92, "lower_mark_eV": -5.4, "upper_mark_eV": -0.7}, "Pu 6d": {"electrons_per_atom": 1.5, "centre_eV": -4.15, "lower_mark_eV": -5.6, "upper_mark_eV": -2.0}, "Pu 5f": {"electrons_per_atom": 4.7, "centre_eV": -2.14, "lower_mark_eV": -4.1, "upper_mark_eV": -0.6}, "O 2p": {"electrons_per_atom": 4.6, "centre_eV": -3.15, "lower_mark_eV": -5.2, "upper_mark_eV": -1.1}}, "shares_within_0.3_eV_of_the_valence_band_top_percent": {"O 2p": 38, "Pu 5f": 30, "Co 3d": 27, "Pu 6d": 1, "the rest": 3}, "shares_within_0.3_eV_of_the_conduction_band_bottom_percent": {"Pu 5f": 76, "O 2p": 18, "Co 3d": 3, "Pu 6d": 1, "the rest": 3}, "shares_of_the_highest_filled_state_percent": {"O 2p": 38, "Pu 5f": 31, "Co 3d": 27, "Pu 6d": 1, "the rest": 3}, "shares_of_the_lowest_empty_state_percent": {"Pu 5f": 79, "O 2p": 14, "Co 3d": 4, "Pu 6d": 1, "the rest": 2}}, "structure": {"cell": {"a": 6.455, "b": 6.501, "c": 3.477}, "sites": [["Co", "2a", 0, 0, 0], ["Pu", "2c", 0.5, 0, 0.5], ["O", "4h", 0.2045, 0, 0.5], ["O", "4i", 0, 0.2998, 0]], "relaxed_in": "r²SCAN+U (U = 2.3 eV on Co and 1 eV on Pu)", "starting_structure": "a calculated one from the Alexandria database"}, "ground_state": {"method": "r²SCAN+U", "program": "dft", "energy_above_hull_meV_per_atom": 163, "magnetic_order": "antiferromagnetic"}, "notes_on_the_results": {"notes": ["The remaining notes are on the crystal's structure and ground state.", "The ground state's moments on plutonium are the spins alone, without the orbital moments that spin–orbit coupling brings. The real moments on plutonium, and their order, may be quite different, or they may vanish.", "An order of the f orbitals strains the crystal by up to 1.0% and shifts atoms by up to 0.05 Å, which is averaged out in the structure that is given.", "The electrons with a U may settle in several states, and this is the lowest that a search found in this cell."]}, "run_times": {"this_property": ["r²SCAN+U single point with density of states (12 atoms, 225 k-points, 1,296-point k-mesh for the density of states, spin-polarised): 80 s on 16 vCPUs (Intel Xeon)."]}}